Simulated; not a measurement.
{"material": "amorphous B₁O₀.₃₃N₀.₇₈ on Si", "family": "amorphous insulators on silicon, germanium and other cubic channels", "design": {"channel": "Si", "host": "B", "guest": null, "share": 0.2, "nitrogen": 0.7}, "what": "one periodic stack of amorphous B₁O₀.₃₃N₀.₇₈ and Si(001), with two interfaces", "formula": "B81N71O31Si88", "method": "A stack is periodic, with two abrupt interfaces on Si(001), and has no native oxide, interlayer, hydrogen or fixed charge. The insulator has just enough extra anions to take the electrons of the faces' cut bonds. The insulator was melted and quenched between the faces by the learned potential PET-MAD, with every mass set to 25 u, under restraints that keep the channel whole, its back bonds free of anions, the anions apart and the film unpolarised. Then r²SCAN relaxed it for up to about eight steps at one k-point, with the channel's inner planes held, and lined up the two sides by the potentials at their atoms. The insulator's edges are medians over 6 cells of the glass alone, which PET-MAD quenched and r²SCAN relaxed. They are from PBE0 with 1/ε∞ of exact exchange, in one snapshot of PET-MAD's zero-point and 300 K vibrations. The channel's edges are HSE06's at r²SCAN's lattice, with the valence edge raised as spin–orbit coupling raises r²SCAN's. The code is our DFT code, but for the channel's lattice and spin–orbit shift and the glass's ε∞, which are VASP's.", "check_against_measurements": {"summary": "This method failed its check, against internal photoemission from one group on 12 channels and photoemission from seven groups on silicon. Between channels, a change in the insulator's conduction edge over the channel's valence edge was 0.68 eV off (root mean square), where 0.5 was allowed and predicting no change gives 0.70. A change of insulator was 0.69 eV off for electrons, against 0.64, and 0.87 for holes, against 0.92. Without silica, both were about twice as far off as predicting no change. Against internal photoemission, the conduction edges of insulators other than silica lay 0.5 eV too low on silicon, on average, and 0.5 eV too high on germanium. Barriers for holes were 0.7 eV too high on average, and Al₂O₃'s and HfO₂'s on silicon 0.9 to 2.3 eV too high. Nine of the alloy channels weren't compared, SiGe among them. The channel's gap, which the barrier for electrons subtracts, is unchecked, as are the density, the permittivity and the bonds.", "properties": {}}, "caveats": ["The potential feels no long-range field, and it sets where the ions near the interface end up, and so the interface's dipole. Melting eight pairs again in r²SCAN moved their mean barriers by up to 0.7 eV, and the standard errors leave that out.", "A stack has a gap if r²SCAN gives it over 0.3 eV at its one k-point. The others are averaged in, and the mean is unsound if they are the majority.", "By our own rule, a cell is partly crystallised if its cations' strongest Bragg peak is over half a perfect crystal's. Glassy ones have 0.15 to 0.4 of it, and some lie between.", "The hybrid's gaps of these glasses can miss those of real films by about 2 eV either way. Silica's is 9.9 eV against a measured 8.9 (Afanas'ev and Stesmans, 2000)."], "this_stack": {"electron_barrier_ev": null, "hole_barrier_ev": null, "r2scan_gap_at_one_k_point_ev": 0.108}, "mean_of_all_stacks": {"electron_barrier_ev": null, "hole_barrier_ev": null, "percent_with_a_gap": 0.0}, "partly_crystallised": false, "strongest_bragg_peak_of_the_cations": 0.099, "mean_atom_of_the_channel_faces": {"bonds_to_insulator_anions": 1.812, "bonds_to_insulator_cations": 0.188, "bonds_along_the_face": 0.0, "share_with_under_four_bonds": 0.25}, "largest_force_left_ev_angstrom": 1.228, "quench_ps": 13.8, "structure_from_learned_potential": {"lattice_angstrom": [[10.88, 0.0, 0.0], [0.0, 10.88, 0.0], [0.0, 0.0, 33.878]], "sites_fractional": [["Si", 0.0015, 0.0051, 0.3897], ["Si", 0.2171, 0.2076, 0.3998], ["Si", 0.0637, 0.5607, 0.4032], ["Si", 0.2435, 0.7389, 0.3957], ["Si", 0.4431, 0.9533, 0.4083], ["Si", 0.7908, 0.2261, 0.4132], ["Si", 0.4885, 0.5013, 0.4033], ["Si", 0.7975, 0.8072, 0.402], ["Si", 0.132, 0.3842, 0.3655], ["Si", 0.3677, 0.1071, 0.3602], ["Si", 0.1239, 0.8661, 0.3557], ["Si", 0.3758, 0.6191, 0.3579], ["Si", 0.6269, 0.3564, 0.3717], ["Si", 0.8733, 0.1324, 0.356], ["Si", 0.6178, 0.8779, 0.3668], ["Si", 0.8877, 0.6361, 0.3662], ["Si", 0.0053, 0.2616, 0.3216], ["Si", 0.2465, 0.9955, 0.3181], ["Si", 0.9955, 0.7453, 0.3187], ["Si", 0.25, 0.4958, 0.3201], ["Si", 0.5006, 0.2444, 0.3249], ["Si", 0.7409, 0.9997, 0.3221], ["Si", 0.505, 0.7516, 0.3221], ["Si", 0.7497, 0.4956, 0.3278], ["Si", 0.125, 0.125, 0.281], ["Si", 0.375, 0.375, 0.281], ["Si", 0.125, 0.625, 0.281], ["Si", 0.375, 0.875, 0.281], ["Si", 0.625, 0.125, 0.281], ["Si", 0.875, 0.375, 0.281], ["Si", 0.625, 0.625, 0.281], ["Si", 0.875, 0.875, 0.281], ["Si", 0.0, 0.0, 0.2409], ["Si", 0.25, 0.25, 0.2409], ["Si", 0.0, 0.5, 0.2409], ["Si", 0.25, 0.75, 0.2409], ["Si", 0.5, 0.0, 0.2409], ["Si", 0.75, 0.25, 0.2409], ["Si", 0.5, 0.5, 0.2409], ["Si", 0.75, 0.75, 0.2409], ["Si", 0.125, 0.375, 0.2007], ["Si", 0.375, 0.125, 0.2007], ["Si", 0.125, 0.875, 0.2007], ["Si", 0.375, 0.625, 0.2007], ["Si", 0.625, 0.375, 0.2007], ["Si", 0.875, 0.125, 0.2007], ["Si", 0.625, 0.875, 0.2007], ["Si", 0.875, 0.625, 0.2007], ["Si", 0.0, 0.25, 0.1606], ["Si", 0.25, 0.0, 0.1606], ["Si", 0.0, 0.75, 0.1606], ["Si", 0.25, 0.5, 0.1606], ["Si", 0.5, 0.25, 0.1606], ["Si", 0.75, 0.0, 0.1606], ["Si", 0.5, 0.75, 0.1606], ["Si", 0.75, 0.5, 0.1606], ["Si", 0.125, 0.125, 0.1204], ["Si", 0.375, 0.375, 0.1204], ["Si", 0.125, 0.625, 0.1204], ["Si", 0.375, 0.875, 0.1204], ["Si", 0.625, 0.125, 0.1204], ["Si", 0.875, 0.375, 0.1204], ["Si", 0.625, 0.625, 0.1204], ["Si", 0.875, 0.875, 0.1204], ["Si", 0.9905, 0.009, 0.0817], ["Si", 0.2508, 0.2537, 0.0811], ["Si", 0.0014, 0.4926, 0.0786], ["Si", 0.2514, 0.748, 0.0811], ["Si", 0.5128, 0.9944, 0.0785], ["Si", 0.7556, 0.2419, 0.0763], ["Si", 0.4919, 0.508, 0.0828], ["Si", 0.7524, 0.7455, 0.0811], ["Si", 0.1269, 0.3669, 0.0368], ["Si", 0.3955, 0.1422, 0.0447], ["Si", 0.1203, 0.8811, 0.0485], ["Si", 0.3727, 0.6268, 0.0387], ["Si", 0.6195, 0.3851, 0.0467], ["Si", 0.8808, 0.1043, 0.0299], ["Si", 0.641, 0.8631, 0.0362], ["Si", 0.8719, 0.6194, 0.0409], ["Si", 0.0417, 0.2107, 0.9929], ["Si", 0.2493, 0.0213, 0.0175], ["Si", 0.0093, 0.7497, 0.0074], ["Si", 0.2629, 0.4885, 0.9972], ["Si", 0.486, 0.2936, 0.0021], ["Si", 0.7918, 0.926, 0.9847], ["Si", 0.5102, 0.7375, 0.9981], ["Si", 0.7204, 0.5101, 0.0025], ["N", 0.9917, 0.2893, 0.9508], ["B", 0.115, 0.6119, 0.9549], ["B", 0.5141, 0.3726, 0.8375], ["B", 0.1316, 0.488, 0.5602], ["B", 0.03, 0.9053, 0.6726], ["O", 0.153, 0.786, 0.8929], ["N", 0.7501, 0.4635, 0.72], ["O", 0.8694, 0.9242, 0.4875], ["B", 0.9402, 0.8674, 0.7556], ["B", 0.7626, 0.1154, 0.6328], ["B", 0.1845, 0.1223, 0.5414], ["O", 0.8862, 0.2017, 0.8654], ["N", 0.1952, 0.8203, 0.8251], ["N", 0.6957, 0.0954, 0.877], ["B", 0.4027, 0.6493, 0.625], ["N", 0.1371, 0.2342, 0.7067], ["N", 0.1465, 0.3781, 0.5352], ["N", 0.184, 0.3955, 0.6714], ["B", 0.7578, 0.9862, 0.8575], ["B", 0.3733, 0.7911, 0.5932], ["B", 0.7877, 0.5554, 0.9096], ["N", 0.5364, 0.3429, 0.7284], ["O", 0.0905, 0.1721, 0.5195], ["N", 0.5249, 0.8145, 0.692], ["B", 0.2328, 0.8624, 0.9108], ["N", 0.0738, 0.599, 0.555], ["B", 0.5208, 0.5008, 0.6601], ["N", 0.8329, 0.1307, 0.6631], ["B", 0.3634, 0.1016, 0.6914], ["B", 0.47, 0.8181, 0.7902], ["N", 0.9464, 0.7441, 0.7366], ["B", 0.9115, 0.0349, 0.6744], ["O", 0.8731, 0.3465, 0.4267], ["B", 0.6918, 0.2943, 0.9553], ["N", 0.7084, 0.9862, 0.9493], ["N", 0.7737, 0.2575, 0.9244], ["B", 0.2471, 0.2885, 0.6873], ["B", 0.1477, 0.4513, 0.6353], ["B", 0.2071, 0.3291, 0.5701], ["N", 0.5651, 0.4941, 0.7703], ["N", 0.194, 0.4338, 0.596], ["B", 0.6279, 0.4446, 0.7351], ["B", 0.6055, 0.7096, 0.6948], ["O", 0.2496, 0.0484, 0.6953], ["B", 0.0257, 0.5059, 0.822], ["N", 0.4639, 0.0125, 0.6923], ["N", 0.9623, 0.4165, 0.6987], ["N", 0.806, 0.9135, 0.5625], ["N", 0.2503, 0.2021, 0.571], ["B", 0.7303, 0.7552, 0.8825], ["N", 0.3181, 0.9515, 0.9769], ["N", 0.609, 0.6129, 0.9775], ["B", 0.5716, 0.3064, 0.4921], ["N", 0.9036, 0.7134, 0.596], ["B", 0.0738, 0.2963, 0.5125], ["B", 0.3186, 0.7894, 0.8376], ["B", 0.8153, 0.7795, 0.7275], ["B", 0.4384, 0.1813, 0.802], ["O", 0.5812, 0.3014, 0.8612], ["O", 0.9843, 0.8303, 0.8531], ["N", 0.7251, 0.7046, 0.7124], ["B", 0.7459, 0.1559, 0.493], ["N", 0.8795, 0.4672, 0.9116], ["N", 0.0928, 0.1092, 0.4142], ["B", 0.9588, 0.3896, 0.4533], ["N", 0.8889, 0.9289, 0.4177], ["B", 0.4073, 0.1493, 0.4565], ["N", 0.9914, 0.5948, 0.7955], ["B", 0.5162, 0.9213, 0.665], ["O", 0.7456, 0.7511, 0.446], ["B", 0.9108, 0.7222, 0.9368], ["N", 0.872, 0.3168, 0.7638], ["O", 0.9813, 0.1674, 0.8033], ["O", 0.3915, 0.4346, 0.4351], ["N", 0.0127, 0.6375, 0.9288], ["B", 0.2861, 0.8783, 0.4639], ["B", 0.4435, 0.3821, 0.4677], ["N", 0.7092, 0.8862, 0.8794], ["B", 0.0817, 0.3733, 0.8566], ["B", 0.586, 0.5944, 0.8747], ["N", 0.6014, 0.5846, 0.6787], ["B", 0.1057, 0.8037, 0.8566], ["N", 0.3507, 0.8134, 0.923], ["N", 0.8605, 0.0016, 0.8327], ["N", 0.4429, 0.9019, 0.7593], ["O", 0.6595, 0.5194, 0.9087], ["N", 0.7003, 0.2068, 0.8086], ["B", 0.5361, 0.5807, 0.7995], ["B", 0.8173, 0.6689, 0.6275], ["O", 0.3744, 0.3825, 0.9867], ["B", 0.5006, 0.3751, 0.7682], ["N", 0.0472, 0.3752, 0.8143], ["N", 0.5018, 0.1068, 0.8326], ["N", 0.3376, 0.8384, 0.4236], ["N", 0.1599, 0.104, 0.9813], ["N", 0.4565, 0.2545, 0.4781], ["B", 0.6567, 0.6735, 0.4399], ["B", 0.5628, 0.0482, 0.6077], ["O", 0.9825, 0.3226, 0.4861], ["O", 0.6874, 0.2666, 0.497], ["B", 0.8495, 0.9942, 0.4533], ["N", 0.1214, 0.2865, 0.8844], ["O", 0.2279, 0.9613, 0.7701], ["N", 0.4232, 0.8759, 0.829], ["B", 0.6222, 0.1811, 0.8446], ["B", 0.7386, 0.573, 0.6918], ["O", 0.1942, 0.9813, 0.9176], ["N", 0.3522, 0.6857, 0.8604], ["N", 0.7641, 0.0784, 0.5263], ["N", 0.8345, 0.5798, 0.6586], ["B", 0.5933, 0.7971, 0.6138], ["B", 0.1501, 0.8938, 0.7922], ["N", 0.29, 0.7187, 0.6189], ["O", 0.3708, 0.1195, 0.7743], ["N", 0.5582, 0.9265, 0.6259], ["N", 0.2738, 0.1647, 0.4464], ["N", 0.4805, 0.0514, 0.4438], ["B", 0.4038, 0.7183, 0.8993], ["N", 0.1178, 0.8216, 0.6617], ["N", 0.908, 0.8107, 0.97], ["B", 0.3587, 0.1589, 0.5868], ["B", 0.4818, 0.3117, 0.6911], ["B", 0.265, 0.4805, 0.9129], ["B", 0.9967, 0.6565, 0.5769], ["B", 0.4659, 0.9897, 0.8349], ["B", 0.5868, 0.596, 0.9371], ["N", 0.3308, 0.8465, 0.5002], ["N", 0.4885, 0.7253, 0.6025], ["N", 0.8057, 0.6902, 0.9102], ["B", 0.3875, 0.8487, 0.9628], ["B", 0.0773, 0.35, 0.6949], ["O", 0.5396, 0.4317, 0.491], ["O", 0.4128, 0.5432, 0.6439], ["N", 0.3279, 0.4601, 0.8806], ["B", 0.2227, 0.0202, 0.9548], ["O", 0.0199, 0.4971, 0.4456], ["B", 0.9714, 0.6582, 0.7648], ["O", 0.3462, 0.8857, 0.5713], ["N", 0.7191, 0.758, 0.6157], ["O", 0.8209, 0.8993, 0.7446], ["B", 0.7732, 0.262, 0.7849], ["B", 0.1814, 0.0684, 0.4442], ["N", 0.0323, 0.0258, 0.6932], ["B", 0.788, 0.1874, 0.8908], ["B", 0.9056, 0.1289, 0.8325], ["B", 0.7476, 0.0365, 0.5664], ["N", 0.5757, 0.6007, 0.4276], ["N", 0.4545, 0.314, 0.8025], ["N", 0.2135, 0.5175, 0.9473], ["B", 0.3817, 0.5525, 0.859], ["N", 0.4619, 0.1195, 0.599], ["N", 0.5086, 0.5196, 0.8404], ["B", 0.4769, 0.9062, 0.7183], ["N", 0.7695, 0.3897, 0.9735], ["N", 0.7935, 0.117, 0.4543], ["O", 0.575, 0.2557, 0.9647], ["B", 0.347, 0.9961, 0.7689], ["N", 0.1271, 0.6594, 0.9926], ["N", 0.0559, 0.5075, 0.8647], ["B", 0.8616, 0.3566, 0.9395], ["O", 0.5167, 0.703, 0.7898], ["N", 0.3695, 0.2346, 0.6874], ["O", 0.1796, 0.9537, 0.4585], ["N", 0.6915, 0.0951, 0.6002], ["B", 0.9776, 0.2903, 0.792], ["O", 0.0386, 0.5199, 0.6383], ["B", 0.9504, 0.9107, 0.8236], ["B", 0.1979, 0.7667, 0.6413], ["B", 0.8112, 0.8087, 0.5884], ["B", 0.0627, 0.2829, 0.9177], ["B", 0.9453, 0.5076, 0.6654], ["B", 0.2964, 0.9088, 0.5337], ["B", 0.8611, 0.3972, 0.7277], ["B", 0.6895, 0.9826, 0.91], ["O", 0.9048, 0.9101, 0.6616], ["B", 0.8238, 0.9606, 0.5223], ["O", 0.6653, 0.6781, 0.8566], ["N", 0.0186, 0.9088, 0.7868], ["O", 0.5299, 0.3738, 0.6593], ["N", 0.5086, 0.6482, 0.9084], ["B", 0.1348, 0.1043, 0.6999], ["O", 0.2113, 0.0053, 0.5363], ["B", 0.9888, 0.5383, 0.8998]]}, "structure_after_r2scan": {"lattice_angstrom": [[10.88, 0.0, 0.0], [0.0, 10.88, 0.0], [0.0, 0.0, 33.878]], "sites_fractional": [["Si", 0.9939, 0.002, 0.3889], ["Si", 0.1986, 0.2123, 0.3995], ["Si", 0.0618, 0.5593, 0.4026], ["Si", 0.2358, 0.7264, 0.3951], ["Si", 0.4565, 0.912, 0.4105], ["Si", 0.7903, 0.2315, 0.4113], ["Si", 0.4874, 0.4964, 0.402], ["Si", 0.7972, 0.7986, 0.4023], ["Si", 0.1239, 0.3852, 0.3642], ["Si", 0.3753, 0.127, 0.3662], ["Si", 0.1249, 0.8663, 0.3574], ["Si", 0.3737, 0.6143, 0.3572], ["Si", 0.6312, 0.3583, 0.3717], ["Si", 0.8708, 0.1319, 0.3549], ["Si", 0.6192, 0.8626, 0.3653], ["Si", 0.89, 0.6362, 0.3653], ["Si", 0.003, 0.2592, 0.3204], ["Si", 0.2561, 0.9972, 0.3225], ["Si", 0.9986, 0.7485, 0.3185], ["Si", 0.2476, 0.493, 0.3193], ["Si", 0.5056, 0.2494, 0.3246], ["Si", 0.7389, 0.9976, 0.3216], ["Si", 0.5001, 0.7459, 0.3207], ["Si", 0.7512, 0.4972, 0.3274], ["Si", 0.125, 0.125, 0.281], ["Si", 0.375, 0.375, 0.281], ["Si", 0.125, 0.625, 0.281], ["Si", 0.375, 0.875, 0.281], ["Si", 0.625, 0.125, 0.281], ["Si", 0.875, 0.375, 0.281], ["Si", 0.625, 0.625, 0.281], ["Si", 0.875, 0.875, 0.281], ["Si", 0.0, 0.0, 0.2409], ["Si", 0.25, 0.25, 0.2409], ["Si", 0.0, 0.5, 0.2409], ["Si", 0.25, 0.75, 0.2409], ["Si", 0.5, 0.0, 0.2409], ["Si", 0.75, 0.25, 0.2409], ["Si", 0.5, 0.5, 0.2409], ["Si", 0.75, 0.75, 0.2409], ["Si", 0.125, 0.375, 0.2007], ["Si", 0.375, 0.125, 0.2007], ["Si", 0.125, 0.875, 0.2007], ["Si", 0.375, 0.625, 0.2007], ["Si", 0.625, 0.375, 0.2007], ["Si", 0.875, 0.125, 0.2007], ["Si", 0.625, 0.875, 0.2007], ["Si", 0.875, 0.625, 0.2007], ["Si", 0.0, 0.25, 0.1606], ["Si", 0.25, 0.0, 0.1606], ["Si", 0.0, 0.75, 0.1606], ["Si", 0.25, 0.5, 0.1606], ["Si", 0.5, 0.25, 0.1606], ["Si", 0.75, 0.0, 0.1606], ["Si", 0.5, 0.75, 0.1606], ["Si", 0.75, 0.5, 0.1606], ["Si", 0.125, 0.125, 0.1204], ["Si", 0.375, 0.375, 0.1204], ["Si", 0.125, 0.625, 0.1204], ["Si", 0.375, 0.875, 0.1204], ["Si", 0.625, 0.125, 0.1204], ["Si", 0.875, 0.375, 0.1204], ["Si", 0.625, 0.625, 0.1204], ["Si", 0.875, 0.875, 0.1204], ["Si", 0.9858, 0.0129, 0.0817], ["Si", 0.2491, 0.2563, 0.0811], ["Si", 0.9987, 0.4955, 0.0782], ["Si", 0.2482, 0.7501, 0.0811], ["Si", 0.51, 0.9977, 0.0786], ["Si", 0.7529, 0.2448, 0.0764], ["Si", 0.4885, 0.5114, 0.0824], ["Si", 0.7478, 0.7508, 0.0806], ["Si", 0.1237, 0.3692, 0.0367], ["Si", 0.3928, 0.1445, 0.0445], ["Si", 0.1175, 0.8859, 0.0493], ["Si", 0.3663, 0.6288, 0.0381], ["Si", 0.6174, 0.3879, 0.0465], ["Si", 0.875, 0.1115, 0.0297], ["Si", 0.6339, 0.8681, 0.0357], ["Si", 0.8637, 0.6201, 0.041], ["Si", 0.036, 0.2172, 0.9927], ["Si", 0.2438, 0.0259, 0.0175], ["Si", 0.0003, 0.7596, 0.008], ["Si", 0.2618, 0.485, 0.9969], ["Si", 0.4844, 0.2948, 0.0015], ["Si", 0.7821, 0.936, 0.9848], ["Si", 0.503, 0.7413, 0.9979], ["Si", 0.7122, 0.5175, 0.0013], ["N", 0.9875, 0.2964, 0.9508], ["B", 0.1081, 0.6174, 0.956], ["B", 0.5103, 0.3905, 0.8355], ["B", 0.1225, 0.5135, 0.5577], ["B", 0.022, 0.9348, 0.6689], ["O", 0.1463, 0.7986, 0.8933], ["N", 0.7435, 0.4862, 0.7183], ["O", 0.856, 0.9281, 0.4861], ["B", 0.9408, 0.8925, 0.7542], ["B", 0.7688, 0.1471, 0.6313], ["B", 0.2148, 0.1599, 0.5382], ["O", 0.8753, 0.2183, 0.8632], ["N", 0.1903, 0.841, 0.8261], ["N", 0.6896, 0.1064, 0.8767], ["B", 0.3917, 0.6939, 0.6254], ["N", 0.1287, 0.2571, 0.7052], ["N", 0.1413, 0.4018, 0.5336], ["N", 0.174, 0.4164, 0.6682], ["B", 0.7533, 0.9993, 0.8567], ["B", 0.383, 0.8238, 0.5879], ["B", 0.7828, 0.5659, 0.9102], ["N", 0.5292, 0.3692, 0.7261], ["O", 0.1079, 0.1906, 0.519], ["N", 0.5308, 0.8484, 0.6918], ["B", 0.2285, 0.8739, 0.9104], ["N", 0.0632, 0.6227, 0.5502], ["B", 0.4991, 0.546, 0.6629], ["N", 0.8356, 0.1661, 0.6624], ["B", 0.3583, 0.1281, 0.6918], ["B", 0.4647, 0.8392, 0.789], ["N", 0.9512, 0.7704, 0.7344], ["B", 0.908, 0.0649, 0.6738], ["O", 0.8757, 0.3496, 0.4252], ["B", 0.6877, 0.3002, 0.9546], ["N", 0.7011, 0.9944, 0.9487], ["N", 0.7696, 0.2678, 0.9237], ["B", 0.2372, 0.3114, 0.685], ["B", 0.1397, 0.4784, 0.6331], ["B", 0.2092, 0.362, 0.5686], ["N", 0.5646, 0.5144, 0.77], ["N", 0.1887, 0.4662, 0.5937], ["B", 0.6217, 0.4694, 0.7333], ["B", 0.6072, 0.7407, 0.6952], ["O", 0.246, 0.0718, 0.6968], ["B", 0.0221, 0.5262, 0.8194], ["N", 0.4629, 0.0439, 0.6925], ["N", 0.9553, 0.4402, 0.697], ["N", 0.8057, 0.9347, 0.5625], ["N", 0.2645, 0.2408, 0.5696], ["B", 0.7279, 0.767, 0.8821], ["N", 0.3087, 0.9544, 0.9773], ["N", 0.6013, 0.6187, 0.9768], ["B", 0.5693, 0.3004, 0.4868], ["N", 0.8963, 0.7312, 0.5944], ["B", 0.0756, 0.3121, 0.5124], ["B", 0.3135, 0.8097, 0.838], ["B", 0.8189, 0.8034, 0.7262], ["B", 0.4314, 0.2017, 0.7997], ["O", 0.5766, 0.3185, 0.8593], ["O", 0.9785, 0.8476, 0.8532], ["N", 0.7266, 0.7291, 0.7123], ["B", 0.7506, 0.1671, 0.4906], ["N", 0.8771, 0.479, 0.9132], ["N", 0.0836, 0.1062, 0.4143], ["B", 0.9588, 0.3917, 0.4531], ["N", 0.8796, 0.9267, 0.4165], ["B", 0.3969, 0.1505, 0.4452], ["N", 0.0011, 0.6187, 0.7926], ["B", 0.5185, 0.9553, 0.6651], ["O", 0.746, 0.7391, 0.4456], ["B", 0.9052, 0.7326, 0.9371], ["N", 0.8632, 0.3369, 0.7614], ["O", 0.9704, 0.1862, 0.8011], ["O", 0.3855, 0.423, 0.4309], ["N", 0.0081, 0.6482, 0.9296], ["B", 0.2996, 0.8921, 0.4604], ["B", 0.436, 0.3671, 0.463], ["N", 0.7073, 0.8981, 0.8788], ["B", 0.0679, 0.3905, 0.8546], ["B", 0.581, 0.6101, 0.8726], ["N", 0.5942, 0.6169, 0.6792], ["B", 0.0997, 0.8202, 0.8568], ["N", 0.3472, 0.8248, 0.9224], ["N", 0.8536, 0.017, 0.8314], ["N", 0.4391, 0.9254, 0.7584], ["O", 0.6568, 0.5289, 0.9089], ["N", 0.6969, 0.2219, 0.8069], ["B", 0.5306, 0.6005, 0.7983], ["B", 0.8112, 0.6903, 0.6268], ["O", 0.373, 0.3834, 0.986], ["B", 0.4975, 0.3956, 0.7665], ["N", 0.0378, 0.3941, 0.812], ["N", 0.4957, 0.1271, 0.8301], ["N", 0.3363, 0.8229, 0.4231], ["N", 0.1545, 0.1103, 0.9821], ["N", 0.4659, 0.2366, 0.4677], ["B", 0.6554, 0.662, 0.4406], ["B", 0.5697, 0.0797, 0.6081], ["O", 0.9786, 0.3262, 0.4863], ["O", 0.6876, 0.2765, 0.4933], ["B", 0.84, 0.9958, 0.4517], ["N", 0.1078, 0.3049, 0.8828], ["O", 0.2234, 0.9778, 0.7699], ["N", 0.4166, 0.8964, 0.8278], ["B", 0.6155, 0.199, 0.8416], ["B", 0.7322, 0.5975, 0.691], ["O", 0.191, 0.994, 0.917], ["N", 0.3506, 0.7036, 0.8594], ["N", 0.7735, 0.0967, 0.5247], ["N", 0.8267, 0.6015, 0.6575], ["B", 0.5938, 0.8279, 0.6152], ["B", 0.1461, 0.9129, 0.7927], ["N", 0.2847, 0.7611, 0.6099], ["O", 0.3616, 0.141, 0.7727], ["N", 0.5597, 0.9587, 0.6257], ["N", 0.2646, 0.1673, 0.4446], ["N", 0.4515, 0.0688, 0.4141], ["B", 0.4023, 0.7329, 0.8981], ["N", 0.1083, 0.8558, 0.6533], ["N", 0.8997, 0.8191, 0.9713], ["B", 0.3711, 0.2011, 0.5883], ["B", 0.4659, 0.3445, 0.6895], ["B", 0.2568, 0.4926, 0.9126], ["B", 0.9875, 0.6757, 0.574], ["B", 0.4588, 0.0106, 0.8333], ["B", 0.5832, 0.6057, 0.9356], ["N", 0.3822, 0.899, 0.4904], ["N", 0.4885, 0.7567, 0.6035], ["N", 0.8012, 0.7009, 0.9106], ["B", 0.3812, 0.8549, 0.9626], ["B", 0.0682, 0.3719, 0.6924], ["O", 0.5177, 0.4179, 0.4902], ["O", 0.3904, 0.6034, 0.6515], ["N", 0.3184, 0.4812, 0.8799], ["B", 0.2166, 0.0274, 0.9547], ["O", 0.0219, 0.4988, 0.4455], ["B", 0.9796, 0.6814, 0.7616], ["O", 0.3791, 0.9152, 0.5624], ["N", 0.7175, 0.7854, 0.617], ["O", 0.822, 0.9234, 0.7431], ["B", 0.7653, 0.2797, 0.782], ["B", 0.1752, 0.0668, 0.4433], ["N", 0.0274, 0.0479, 0.693], ["B", 0.7806, 0.2004, 0.889], ["B", 0.894, 0.1459, 0.8298], ["B", 0.755, 0.0605, 0.5655], ["N", 0.5677, 0.5947, 0.4291], ["N", 0.4501, 0.3342, 0.8005], ["N", 0.2063, 0.5232, 0.9485], ["B", 0.3762, 0.5706, 0.858], ["N", 0.4711, 0.1571, 0.6013], ["N", 0.5026, 0.5367, 0.8394], ["B", 0.4773, 0.9358, 0.718], ["N", 0.7639, 0.396, 0.9738], ["N", 0.7889, 0.1213, 0.4514], ["O", 0.5712, 0.2593, 0.9637], ["B", 0.3409, 0.0164, 0.7676], ["N", 0.1129, 0.6628, 0.9945], ["N", 0.043, 0.5244, 0.8631], ["B", 0.8575, 0.3645, 0.9393], ["O", 0.508, 0.7226, 0.789], ["N", 0.3601, 0.2603, 0.6864], ["O", 0.1826, 0.9495, 0.4562], ["N", 0.6997, 0.1233, 0.5984], ["B", 0.9675, 0.3093, 0.7897], ["O", 0.0294, 0.5436, 0.6358], ["B", 0.9455, 0.9274, 0.8232], ["B", 0.1894, 0.808, 0.6315], ["B", 0.8087, 0.8309, 0.589], ["B", 0.0554, 0.2932, 0.9167], ["B", 0.9377, 0.5302, 0.6637], ["B", 0.346, 0.9563, 0.5256], ["B", 0.8534, 0.4195, 0.7256], ["B", 0.6852, 0.9949, 0.909], ["O", 0.8966, 0.9425, 0.6585], ["B", 0.822, 0.9735, 0.5216], ["O", 0.6652, 0.69, 0.8556], ["N", 0.0153, 0.927, 0.7872], ["O", 0.4949, 0.4196, 0.6584], ["N", 0.5073, 0.6618, 0.9073], ["B", 0.1297, 0.1267, 0.7003], ["O", 0.2722, 0.0589, 0.5264], ["B", 0.9829, 0.5513, 0.8994]]}, "definitions": "The barrier for holes is the channel's valence edge less the insulator's, and that for electrons is the insulator's conduction edge less the channel's. By our own rule, the glass's valence edge passes over one filled level for every 20 anions, which in oxides usually puts it 0.2 to 0.7 eV under the highest, and with nitrogen can put it further. Its conduction edge passes over up to as many empty levels that are spread over fewer than ten atoms.", "notes_on_the_results": {"why_null": "Most of this design's stacks have no gap, so charge can cross their interfaces and pin the line-up. The mean barriers are left null, as are those of each stack with no gap."}, "run_times": ["r²SCAN and HSE06 on the channel's crystal in our DFT code (8 atoms): 26 s on 16 vCPUs (Intel Xeon).", "melt, quench and vibrations of the glass with PET-MAD, 6 runs (150 atoms): 3,141 to 7,347 s each on 4 vCPUs (AMD EPYC).", "r²SCAN relaxation of the glass in our DFT code, 6 runs (150 atoms): 185 to 853 s each on 16 vCPUs (AMD EPYC, Intel Xeon).", "levels of the glass in our DFT code, once with HSE06 and twice with dielectric-dependent PBE0, 6 runs (150 atoms): 237 to 1,122 s each on 16 vCPUs (AMD EPYC, Intel Xeon).", "melt and quench of the insulator on the channel with PET-MAD, 10 runs (271 atoms): 651 to 1,936 s each on 16 vCPUs (AMD EPYC, Intel Xeon).", "r²SCAN relaxation of the stack in our DFT code, 10 runs (271 atoms): 201 to 418 s each on 16 vCPUs (Intel Xeon)."]}